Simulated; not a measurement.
{"formula": "NaAlP", "space_group": "C2/m", "property": "orbital make-up of the electronic states", "method": {"name": "r²SCAN, with Löwdin's projections of the states", "program": "our DFT code", "known_error": "In our tests on 61 crystals, our DFT code and VASP agreed within 0.05 eV on a centre and 1 point on a share nine times in ten, but another choice of orbitals often changes a share by 10 to 60% of itself, and typically moves a centre by 0.1 eV, or by 0.3 for an early metal's d and 0.7 for a metal's p."}, "notes": ["Our DFT code projects the states on free atoms' orbitals, made orthogonal by Löwdin's method, and our own script averages over energy, so counts and shares are approximate.", "A shell's centre is the mean energy of the middle 80% of its filled states, over all its element's atoms, and its marks are the means around their 10% and 90% points. Its count includes its share of the bonds, so a formally empty shell has one too.", "Energies are from the valence-band top, and states are counted down to −17 eV. A shell may have gaps between its marks, so its centre is a mean and needn't be a level. Weight in a distant band can pull a mark far out, and the centre too.", "The shares of the highest filled and the lowest empty state are means over any states that are degenerate with them. Those within 0.3 eV can differ, since a flatter band nearby can outweigh that state."], "caution": "Some of these results are doubtful; see the notes after them.", "values": {"filled_shells": {"Al 3p": {"electrons_per_atom": 1.9, "centre_eV": null, "lower_mark_eV": null, "upper_mark_eV": -1.3}, "P 3p": {"electrons_per_atom": 4.2, "centre_eV": -3.15, "lower_mark_eV": -5.7, "upper_mark_eV": -1.4}}, "shares_within_0.3_eV_of_the_valence_band_top_percent": {"P 3p": 56, "Al 3p": 22, "the rest": 23}, "shares_within_0.3_eV_of_the_conduction_band_bottom_percent": {"Al 3p": 47, "P 3p": 7, "the rest": 46}, "shares_of_the_highest_filled_state_percent": {"P 3p": 62, "Al 3p": 15, "the rest": 24}, "shares_of_the_lowest_empty_state_percent": {"Al 3p": 49, "P 3p": 1, "the rest": 50}}, "structure": {"cell": {"a": 9.658, "b": 3.863, "c": 7.054, "beta": 100.74}, "sites": [["Na", "4i", 0.1238, 0, 0.345], ["Al", "4i", 0.3746, 0, 0.0499], ["P", "4i", 0.1792, 0, 0.7698]], "relaxed_in": "r²SCAN", "starting_structure": "a calculated one from the Alexandria database"}, "ground_state": {"method": "r²SCAN", "program": "our DFT code", "energy_above_hull_meV_per_atom": 12, "magnetic_order": "none"}, "notes_on_the_results": {"notes": ["Part of Al 3p lies far down, among the s bands, which pull its lower mark down to −11.1 eV, and can pull its centre too, which comes out at −4.74 eV, so neither is given as a value.", "The rest of the states lies in shells that aren't named, such as most elements' outer s, or in no orbital, as between the atoms. At the conduction-band bottom it is so large that the named shells are a poor description. Most metals' empty p shells aren't projected on, so their neighbours' counts and shares take in part of that weight.", "The remaining notes are on the crystal's structure and ground state.", "At its size, the gap in r²SCAN is typically 20 to 40% too narrow, by our tests, and can be under half the real one."]}, "run_times": {"this_property": ["Our DFT code, r²SCAN single point with density of states (6 atoms, 320 k-points, 2,048-point k-mesh for the density of states): 14 s on 16 vCPUs (AMD EPYC)."]}}